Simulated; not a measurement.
{"formula": "Ca2AlGeP", "space_group": "P2_1/m", "property": "orbital make-up of the electronic states", "method": {"name": "r²SCAN, with Löwdin's projections of the states", "program": "our DFT code", "known_error": "In our tests on 61 crystals, our DFT code and VASP agreed within 0.05 eV on a centre and 1 point on a share nine times in ten, but another choice of orbitals often changes a share by 10 to 60% of itself, and typically moves a centre by 0.1 eV, or by 0.3 for an early metal's d and 0.7 for a metal's p."}, "notes": ["Our DFT code projects the states on free atoms' orbitals, made orthogonal by Löwdin's method, and our own script averages over energy, so counts and shares are approximate.", "A shell's centre is the mean energy of the middle 80% of its filled states, over all its element's atoms, and its marks are the means around their 10% and 90% points. Its count includes its share of the bonds, so a formally empty shell has one too.", "Energies are from the valence-band top, and states are counted down to −17 eV. A shell may have gaps between its marks, so its centre is a mean and needn't be a level. Weight in a distant band can pull a mark far out, and the centre too.", "The shares of the highest filled and the lowest empty state are means over any states that are degenerate with them. Those within 0.3 eV can differ, since a flatter band nearby can outweigh that state.", "The rest of the states lies in shells that aren't named, such as most elements' outer s, or in no orbital, as between the atoms. Most metals' empty p shells aren't projected on, so their neighbours' counts and shares take in part of that weight.", "The empty d shell of Ca is projected on for the shares, and not for the counts.", "The d shell of Ca is wide enough to take in part of the neighbours' states, so its weight in the filled states can be too high."], "caution": "The crystal's structure or ground state is in some doubt; see the notes after the results.", "structure": {"cell": {"a": 6.63, "b": 4.219, "c": 8.521, "beta": 94.52}, "sites": [["Ca", "2e", 0.1444, 0.25, 0.3533], ["Ca", "2e", 0.2387, 0.25, 0.915], ["Al", "2e", 0.5215, 0.25, 0.636], ["Ge", "2e", 0.699, 0.25, 0.3742], ["P", "2e", 0.7692, 0.25, 0.8594]], "relaxed_in": "r²SCAN", "starting_structure": "a calculated one from the Alexandria database"}, "values": {"filled_shells": {"Al 3p": {"electrons_per_atom": 2.1, "centre_eV": null, "lower_mark_eV": null, "upper_mark_eV": -1.5}, "Ge 4s": {"electrons_per_atom": 1.4, "centre_eV": -8.11, "lower_mark_eV": -10.0, "upper_mark_eV": -3.7}, "Ge 4p": {"electrons_per_atom": 3.7, "centre_eV": -2.17, "lower_mark_eV": -4.9, "upper_mark_eV": -0.7}, "P 3p": {"electrons_per_atom": 4.7, "centre_eV": -2.24, "lower_mark_eV": -3.9, "upper_mark_eV": -1.0}}, "shares_within_0.3_eV_of_the_valence_band_top_percent": {"Ge 4p": 64, "P 3p": 18, "Ca 3d": 8, "Al 3p": 6, "the rest": 3}, "shares_within_0.3_eV_of_the_conduction_band_bottom_percent": {"Ca 3d": 44, "Al 3p": 17, "Ge 4p": 7, "Ge 4s": 4, "P 3p": 3, "the rest": 26}, "shares_of_the_highest_filled_state_percent": {"Ge 4p": 66, "P 3p": 19, "Ca 3d": 7, "Al 3p": 5, "the rest": 2}, "shares_of_the_lowest_empty_state_percent": {"Ca 3d": 49, "Al 3p": 14, "Ge 4p": 6, "Ge 4s": 2, "P 3p": 2, "the rest": 25}}, "ground_state": {"method": "r²SCAN", "program": "our DFT code", "energy_above_hull_meV_per_atom": 36, "magnetic_order": "none"}, "notes_on_the_results": {"notes": ["Part of Al 3p lies far down, among the s bands, which pull its lower mark down to −9.6 eV, and can pull its centre too, which comes out at −4.68 eV, so neither is given as a value.", "The remaining notes are on the crystal's structure and ground state.", "In r²SCAN, a gap as narrow as this crystal's is often half the real one, or less."]}, "run_times": {"this_property": ["Our DFT code, r²SCAN single point with density of states, 2 runs (10 atoms, 140 k-points, 819-point k-mesh for the density of states): 23 to 28 s each on 16 vCPUs (AMD EPYC).", "Of these, the runs added for the analysis of the shells (methods run: r²SCAN) used 6.1 vCPU-minutes.", "Of these, the runs added for the analysis of the band edges (methods run: r²SCAN) used 7.5 vCPU-minutes.", "A calculation may also rest on runs that weren't added for it."]}}